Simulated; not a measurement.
{"step": "CCHCHCHCCHO* → CCHCHCHC* + HCO*", "face": "Ir(211)", "about": "Part of a network of reactions for the thermal atomic layer deposition of Ir on itself. The slab was cut from the crystal at rev-vdW-DF2's lattice (a = 3.859 Å), and is 8.5 Å thick, with its lowest 50% of atoms held. It has (111) terraces three atoms wide, between (100) steps. In rev-vdW-DF2's tests of this slab with Cl, CO and an adatom, a finer k-mesh than the energies' moved an energy of adsorption by up to 0.008 eV (0.4%), a wider cell (where the site was the same) by 0.009 eV (0.5%), and more held layers by 0.02 eV (1.2%), where the percentages are of those energies' mean size.", "method": "Plane-wave PAW DFT in our DFT code. rev-vdW-DF2 made the structures and vibrations, from starts that learned potentials proposed, and r²SCAN+rVV10, optB88-vdW and RPBE are single points on those structures. optB88-vdW is close kin to rev-vdW-DF2, so their agreement shows little, and RPBE has no dispersion, so it binds large fragments too weakly. A star marks what is adsorbed. Each fragment is alone in its cell on a clean face, where a film that grows is crowded and rough. Energies are electronic, with no zero-point energy unless they say so. The slab is Ir72, with its lowest 36 atoms held, in a cell of 1.09 nm² by 25 Å, with a dipole correction. Its k-mesh is 2×2 shifted for structures and 3×3 shifted for energies, which are extrapolated from a Gaussian smearing of 0.2 eV. Each energy had a search for lower electronic states. rev-vdW-DF2's also tested for a magnet, and the other methods have spin only where it found one. Wavenumbers are with the slab held still, so by the reduced mass the stretch of a bond to one of its atoms is too low, by up to about half where that atom is much the lighter. Reactants and products are each at their lowest found, and apart, from runs that aren't among those timed here. Atoms count as bonded within 1.22 times the sum of their covalent radii plus 0.1 Å, and hollows of different stacking aren't told apart.", "search": "The learned potential PET-MAD began 18 scans and 40 guesses with the bonds half made, and refined the lowest, which it also tried at 24 other places. Another learned potential climbed from 32 copies of the lowest tops. DFT tried 3 of the lowest paths, and a lower one may exist. Moves between sites and conformers are taken to be faster than the step. One calculator jumped between all these structures, which is the likely cause of any warning on its trajectory's energy.", "known_errors": ["Against 15 barriers of small molecules on Ru, Rh, Ir and NiAl, derived from measurements (three are those of functionals that match molecular beams, one of them RPBE), the mean absolute error was 0.41 eV (46% of the mean size) in rev-vdW-DF2, 0.50 (55%) in r²SCAN+rVV10, 0.35 (39%) in optB88-vdW and 0.16 (18%) in RPBE. On average rev-vdW-DF2 put the 7 from the gas 0.56 eV (77%) too low, the 5 splittings on the surface 0.29 eV (31%) too low and the 3 recombinations 0.28 eV (22%) too high. In rev-vdW-DF2, 29 differences between them of over 0.2 eV (0.87 on average) were 58% off, and 86% had the right sign. So rev-vdW-DF2 missed our pass mark (0.2 eV and 25%, with differences under 50% off and 85% right in sign). RPBE met it. Trends between faces are barely tested. No measured case had a halogen, a precursor or a large ligand, or was on Mo or a silicide.", "A random 162 steps were searched again on PET-MAD alone, about three times as hard and from another seed. In rev-vdW-DF2 its top was over 0.1 eV lower (about 14% of a typical barrier) in 24, and that much higher in 11. Only 10 of the lower ones were converged saddles that lead to the products, and those were at most 0.5 eV lower.", "As a test of the program alone, VASP made r²SCAN+rVV10 single points on the same structures for 1099 steps of smaller fragments without spin. Its barriers differed from our DFT code's by a mean 0.004 eV (0.6% of their mean size), and by at most 0.03."], "outcome": "The top is a saddle that was converged on DFT's forces, with a negative curvature along its mode. DFT relaxations from its two sides gave the structures before and after it. Those could stop at 0.05 eV/Å, so either may be a shelf and no true minimum.", "top_above_the_reactants_eV": {"rev-vdW-DF2": 0.72, "r²SCAN+rVV10": 0.77, "optB88-vdW": 0.54, "RPBE": 0.17, "range": "0.60 eV, 109% of their mean size (0.23 eV without RPBE)"}, "reaction_energy_eV": {"rev-vdW-DF2": -0.65, "r²SCAN+rVV10": -0.7, "optB88-vdW": -0.64, "RPBE": -0.69, "range": "0.06 eV, 9% of their mean size (0.06 eV without RPBE)", "signs": "agree"}, "rates": {"about": "By transition-state theory, at kT/h over the highest in free energy of the top and the two sides, with no tunnelling, diffusion or count of equivalent paths. Where two fragments meet, a constant is per site, and is to be multiplied by both coverages. The adsorbate's atoms vibrate harmonically on a rigid slab, with imaginary modes and those under 50 cm⁻¹ raised to that, which understates the entropy of what is loosely bound.", "°C": [200, 300, 400], "forward": {"rev-vdW-DF2_zero_point_change_to_the_top_eV": -0.02, "rev-vdW-DF2_prefactor_over_the_top_at_300_°C_per_s": "2.6e+13", "log10_rate_constant_per_s": {"rev-vdW-DF2": [6.0, 7.3, 8.3], "r²SCAN+rVV10": [5.4, 6.9, 7.9], "optB88-vdW": [7.8, 8.8, 9.6], "RPBE": [11.8, 12.1, 12.4], "range": [6.4, 5.2, 4.5], "range_without_RPBE": [2.4, 1.9, 1.7]}}, "backward": {"rev-vdW-DF2_zero_point_change_to_the_top_eV": 0.03, "rev-vdW-DF2_prefactor_over_the_top_at_300_°C_per_s": "1.2e+13", "log10_rate_constant_per_s": {"rev-vdW-DF2": [-1.8, 0.8, 2.7], "r²SCAN+rVV10": [-2.9, -0.1, 1.9], "optB88-vdW": [0.1, 2.4, 4.0], "RPBE": [3.6, 5.3, 6.4], "range": [6.5, 5.4, 4.5], "range_without_RPBE": [3.0, 2.5, 2.1]}}}, "in_rev-vdW-DF2": {"apart": {"CCHCHCHCCHO*": "C to 3 Ir; C to 1 Ir (×3); C to 2 Ir; O to 1 Ir", "HCO*": "C to 1 Ir; O to 1 Ir", "CCHCHCHC*": "C to 3 Ir (×2); C to 1 Ir (×2)"}, "along_the_path": {"before": {"eV_against_the_top_on_the_structures_mesh": -0.34, "parting_C8–C9_Å": 1.47, "bonded": "C to 2 Ir (×2); C to 1 Ir; O to 1 Ir"}, "top": {"eV_against_the_top_on_the_structures_mesh": 0.0, "parting_C8–C9_Å": 1.82, "bonded": "C to 2 Ir (×2); C to 1 Ir; O to 1 Ir"}, "after": {"eV_against_the_top_on_the_structures_mesh": -0.32, "parting_C8–C9_Å": 2.65, "bonded": "C to 2 Ir (×2); C to 1 Ir; O to 1 Ir"}}, "at_the_top": {"bonds_to_the_slab_Å": {"C1–Ir(s)": [1.95, 1.98], "C8–Ir(s)": [1.98, 2.08], "C9–Ir(s)": [2.05], "O11–Ir(s)": [2.14]}, "own_bonds_Å": {"C1–C2": 1.39, "C2–C4": 1.4, "C4–C6": 1.41, "C6–C8": 1.39, "C8–C9": 1.82, "C9–O11": 1.28}, "bader_charge_e": -0.73, "bader_charges_e": {"C1": -0.32, "C2": 0.02, "C4": 0.01, "C6": 0.01, "C8": -0.3, "C9": 0.66, "O11": -1.01}, "work_function_eV": {"clean": 5.53, "with_it": 4.7}, "d_band_centre_of_the_bonded_atoms_when_clean_eV": -2.0, "largest_move_of_a_slab_atom_Å": 0.18, "wavenumbers_cm-1": "352i 61 143 198 207 257 324 368 393 422 458 519 535 603 621 710 834 840 885 938 1016 1159 1193 1220 1256 1262 1336 1451 1484 2958 3041 3051 3081", "structure_Å": "C1 0.00 0.00 1.47; C2 0.40 0.29 2.77; H3 -0.13 1.08 3.31; C4 1.44 -0.38 3.41; H5 1.69 -0.08 4.43; C6 2.18 -1.44 2.86; H7 2.94 -1.92 3.49; C8 1.96 -1.93 1.58; C9 1.82 -3.74 1.72; H10 2.27 -4.06 2.67; O11 0.66 -4.21 1.44; Ir(s) -1.29 0.43 0.08; Ir(s) 0.83 -1.20 0.13; Ir(s) 2.91 -3.07 0.11; Ir(s) 0.46 -3.86 -0.66"}}, "run_times": ["a search for a fragment's poses with the learned potential PET-MAD (83 atoms): 760 s on 16 vCPUs (AMD EPYC).", "a search for a step's saddles with the learned potential PET-MAD (83 atoms): 974 s on 16 vCPUs (AMD EPYC).", "rev-vdW-DF2 search for a saddle and its ends in our DFT code, with the learned potential PET-MAD choosing the steps, 2 runs (83 atoms): 547 to 664 s each on 16 vCPUs (AMD EPYC).", "rev-vdW-DF2 relaxation of a slab in our DFT code (72 atoms): 37 s on 16 vCPUs (AMD EPYC).", "rev-vdW-DF2 single point on a slab in our DFT code, with a search for lower electronic states, 3 runs (72 to 83 atoms): 23 to 515 s each on 16 vCPUs (AMD EPYC, Intel Xeon).", "r²SCAN+rVV10 single point on a slab in our DFT code, with a search for lower electronic states, 2 runs (72 to 83 atoms): 120 to 148 s each on 16 vCPUs (AMD EPYC).", "optB88-vdW single point on a slab in our DFT code, with a search for lower electronic states, 2 runs (72 to 83 atoms): 48 to 114 s each on 16 vCPUs (AMD EPYC, Intel Xeon).", "RPBE single point on a slab in our DFT code, with a search for lower electronic states, 2 runs (72 to 83 atoms): 37 to 113 s each on 16 vCPUs (AMD EPYC, Intel Xeon).", "searches for saddles and their ends with a learned potential, and not DFT (83 atoms): 24 s on one shared H100.", "rev-vdW-DF2 force constants of an adsorbate by finite differences in our DFT code, 2 runs (83 atoms): 1,493 to 3,059 s each on 16 vCPUs (Intel Xeon)."]}